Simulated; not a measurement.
{"material": "amorphous SiO₂/largely crystalline HfO₂ with an oxide layer of 50% Nb and 50% P", "family": "dipole layers between amorphous silica and largely crystalline hafnia", "design": {"dopant": "P", "codopant": "Nb", "share": 50}, "added_cations_1e14_per_cm2": {"Nb": 3.63, "P": 3.63}, "method": "Learned potentials made this structure. NEP89 quenched the two films, and PET-MAD relaxed them, and then, with every mass set to 25 u, melted the middle of the stack at 5000 K, held it at 3200 K for 4.5 ps, cooled it to 1400 K in 9 ps and then to 100 K, and relaxed it. r²SCAN at 500 eV (PAW, Γ point, dipole correction) then relaxed it for up to 12 steps, towards 0.12 eV/Å. Atoms tagged 0 stayed where the potentials put them, and those tagged 2 moved as one body. The undoped stacks' and crystalline oxides' values were calculated beforehand in the DFT code, with the same PAW files. A threshold shift is the vacuum step of a blank, which is the same stack with a layer of HfO₂, less this stack's. In trials with P alone, no chain of bonds joined the silica to the hafnia in 3 of 16 cells. The shift of such a cell is that of two separate faces with the oxide between them, and not of a bonded gate stack.", "check_against_measurements": "This method missed its check: for six elements, differences between mean shifts were 0.32 V off, where 0.25 was allowed and predicting no change gives 0.44. That supports a large change's direction, and not its size. The other quantities are unchecked. No measured shift was compared for Nb. No measured shift was compared for P.", "limits": "There is no silicon channel, gate metal or fixed charge, and the layer was put at the interface by hand. The potentials have no explicit long-range electrostatics. PET-MAD's energies favour large dipoles more than r²SCAN's do, so it probably exaggerates differences between layers. The slab's free faces can set its gap. The melt's height is fixed by an assumed volume for each oxide, which the added thickness mostly repeats.", "note": "This is one small glass. Its step scatters from glass to glass by 0.6 to 1.2 V, depending on the layer, so only the mean of many is a prediction. A state's shares are as the DFT code divides it among the atoms, and another division would give other shares.", "zero_of_the_shifts": "The blank only adds HfO₂ to HfO₂, which should shift nothing, yet its vacuum step lies 0.26 ± 0.05 V from that of the stack with no layer, for an unknown cause. So the zero of these shifts is unsure by about that much, and those from the blank were mostly more negative than the measured ones.", "threshold_shift_of_all_cells_V": {"mean": -0.368, "standard_error": 0.099, "cells": 125, "mean_from_the_stack_with_no_layer": -0.098}, "r2SCAN": {"vacuum_step_hafnia_less_silica_eV": -1.709, "slab_gap_eV": 3.053, "highest_filled_state_shares": {"O": 0.95, "Si": 0.0, "Hf": 0.03, "P": 0.01, "Nb": 0.01}, "lowest_empty_state_shares": {"O": 0.33, "Si": 0.0, "Hf": 0.01, "P": 0.01, "Nb": 0.64}, "threshold_shift_V": 0.014, "largest_force_left_eV_per_angstrom": 0.087, "dopants": {"Nb": {"effective_coordination_number": 5.13, "oxygen_bond_angstrom": 1.941, "share_of_its_oxygens_on_Si": 0.0, "share_of_its_oxygens_on_Hf": 0.68}, "P": {"effective_coordination_number": 3.89, "oxygen_bond_angstrom": 1.536, "share_of_its_oxygens_on_Si": 0.12, "share_of_its_oxygens_on_Hf": 0.5}}, "Si_O_Si_bridges": 47, "oxygens_on_one_Si": 2, "O_O_bonds": 0}, "structure_from_the_learned_potentials": {"cell_angstrom": [10.5, 10.5, 30.0], "elements": "O O O O O Si Si O O O O O O O Si O O Si O O O Si Si Si Si O O Si O O O Si O Si O O O O O O O Si O O O Si O Si O O Si Si O O Si O Si O O Si Si O O O Si O Si O O Si O Si O O O O Hf Hf O Hf Hf O O O O O O O O Hf O O Hf Hf O Hf O Hf Hf O O O Hf O Hf Hf O Hf O Hf O O O O Hf O Hf Hf O Hf O Hf O Hf O O O O O O O O O O O O O O O Hf Hf Hf O O P O O P Nb O P O O O Nb O P Nb O O O O O O O O O Nb O O O O", "tags": "0001000011000001111000010111010011111001001001101011111011010011100111102112122122111112222121222111112112221121221212221112111222121122212121121111111111111111111111111111", "positions_angstrom": [[8.595, 2.858, 5.148], [7.49, 2.323, 7.459], [4.572, 2.184, 7.743], [4.212, 6.7, 12.143], [8.938, 7.068, 8.4], [7.246, 3.088, 6.05], [4.482, 1.883, 6.154], [7.182, 4.684, 6.332], [7.945, 2.957, 11.581], [4.662, 0.166, 9.434], [0.291, 10.341, 7.813], [3.583, 8.041, 5.696], [9.866, 8.601, 6.107], [5.073, 6.066, 6.261], [10.054, 2.414, 5.751], [10.041, 4.459, 11.421], [1.844, 5.673, 11.943], [4.797, 1.76, 9.289], [3.8, 2.343, 10.458], [5.875, 2.416, 5.47], [7.478, 7.368, 6.298], [3.532, 6.531, 6.3], [8.811, 2.454, 8.381], [4.436, 8.246, 11.794], [6.568, 6.095, 6.835], [8.775, 3.79, 9.228], [2.173, 9.771, 10.169], [4.212, 2.62, 12.029], [2.935, 6.519, 7.821], [3.429, 5.14, 9.938], [10.207, 0.818, 5.413], [3.209, 9.513, 6.284], [4.108, 4.195, 12.282], [9.945, 8.54, 11.531], [0.751, 8.97, 12.36], [1.481, 0.892, 11.962], [9.027, 1.158, 9.305], [2.65, 5.409, 5.487], [6.499, 6.269, 8.456], [6.286, 2.148, 9.786], [4.184, 0.282, 5.909], [2.167, 3.931, 6.028], [0.941, 5.622, 9.466], [8.343, 9.506, 7.925], [10.048, 2.59, 7.361], [7.677, 6.767, 9.466], [5.667, 1.996, 12.326], [9.527, 10.202, 8.823], [7.805, 5.622, 10.624], [0.786, 3.398, 5.324], [3.4, 5.434, 11.55], [1.96, 9.843, 11.767], [9.888, 9.382, 10.15], [4.286, 8.272, 10.164], [0.514, 5.674, 11.035], [2.064, 4.099, 7.662], [3.565, 9.492, 9.394], [3.338, 9.287, 12.424], [1.741, 9.798, 5.689], [8.598, 4.2, 10.771], [8.673, 8.107, 7.131], [3.147, 9.31, 7.886], [10.119, 6.991, 11.211], [5.877, 8.747, 12.314], [7.235, 9.121, 11.53], [3.262, 2.797, 5.623], [2.335, 5.307, 8.733], [7.283, 8.168, 10.202], [7.305, 0.23, 11.296], [6.872, 1.786, 11.264], [5.175, 9.806, 21.189], [0.245, 10.005, 6.223], [3.933, 2.728, 24.785], [7.925, 2.839, 21.029], [2.089, 4.051, 19.612], [1.491, 2.728, 24.846], [8.811, 1.066, 20.758], [2.64, 4.477, 24.42], [9.14, 7.977, 22.831], [9.591, 9.471, 17.538], [0.052, 6.226, 23.321], [9.181, 9.732, 24.781], [7.76, 9.716, 21.127], [2.515, 6.458, 20.51], [10.127, 0.55, 19.112], [10.353, 9.702, 21.234], [6.549, 9.909, 17.404], [9.18, 2.731, 24.784], [6.739, 2.729, 24.838], [2.639, 0.977, 24.419], [6.42, 0.979, 23.02], [7.679, 6.433, 20.329], [7.886, 4.478, 24.412], [0.704, 2.572, 19.235], [1.491, 9.725, 24.844], [0.054, 2.729, 23.315], [9.143, 0.985, 22.828], [1.267, 9.794, 19.698], [3.857, 0.898, 20.69], [2.653, 9.688, 21.136], [4.979, 6.182, 21.178], [7.341, 0.976, 19.282], [2.64, 7.976, 24.421], [4.149, 0.826, 16.216], [2.271, 0.215, 16.13], [5.302, 6.229, 23.311], [6.416, 4.479, 23.021], [7.887, 7.978, 24.413], [1.538, 0.699, 14.394], [6.252, 6.268, 18.744], [3.892, 0.979, 22.834], [8.284, 8.839, 18.934], [6.74, 6.23, 24.837], [3.933, 9.731, 24.791], [9.09, 8.032, 20.696], [3.891, 7.983, 22.834], [3.904, 7.994, 20.722], [7.889, 0.979, 24.411], [1.168, 0.978, 23.03], [0.055, 9.726, 23.314], [10.186, 6.265, 21.149], [0.867, 5.976, 19.308], [4.521, 2.771, 21.104], [5.302, 2.729, 23.312], [8.582, 8.773, 12.369], [0.966, 2.983, 13.356], [0.033, 2.314, 21.081], [1.166, 4.48, 23.034], [1.493, 6.226, 24.852], [3.936, 6.229, 24.788], [5.597, 8.027, 19.485], [6.741, 9.73, 24.839], [7.391, 6.998, 17.322], [0.184, 8.071, 19.297], [9.138, 4.485, 22.829], [3.889, 4.483, 22.831], [9.181, 6.228, 24.792], [7.604, 4.444, 18.684], [1.168, 7.973, 23.032], [3.678, 4.628, 20.723], [5.302, 9.73, 23.315], [8.623, 4.623, 20.677], [5.942, 4.586, 16.851], [6.418, 7.98, 23.022], [9.918, 1.984, 16.54], [4.946, 2.659, 18.162], [8.511, 5.394, 15.901], [8.794, 6.619, 16.827], [3.095, 7.692, 17.243], [9.328, 2.964, 15.551], [4.627, 4.026, 17.533], [1.842, 6.394, 17.573], [6.926, 2.209, 16.46], [3.297, 1.905, 13.17], [5.652, 1.005, 17.279], [10.174, 4.33, 19.504], [1.725, 1.755, 13.254], [6.573, 9.79, 19.57], [9.699, 6.133, 17.928], [3.409, 4.114, 16.738], [2.239, 1.189, 19.484], [4.665, 4.9, 18.901], [4.727, 6.979, 17.326], [2.907, 8.864, 15.773], [9.378, 7.912, 16.216], [1.086, 9.725, 17.47], [9.335, 2.625, 17.87], [7.848, 3.793, 16.923], [2.985, 8.628, 18.905], [9.396, 0.551, 16.311], [4.871, 0.325, 19.008], [0.937, 1.933, 16.866]]}, "structure_after_r2SCAN": {"cell_angstrom": [10.5, 10.5, 30.0], "elements": "O O O O O Si Si O O O O O O O Si O O Si O O O Si Si Si Si O O Si O O O Si O Si O O O O O O O Si O O O Si O Si O O Si Si O O Si O Si O O Si Si O O O Si O Si O O Si O Si O O O O Hf Hf O Hf Hf O O O O O O O O Hf O O Hf Hf O Hf O Hf Hf O O O Hf O Hf Hf O Hf O Hf O O O O Hf O Hf Hf O Hf O Hf O Hf O O O O O O O O O O O O O O O Hf Hf Hf O O P O O P Nb O P O O O Nb O P Nb O O O O O O O O O Nb O O O O", "tags": "0001000011000001111000010111010011111001001001101011111011010011100111102112122122111112222121222111112112221121221212221112111222121122212121121111111111111111111111111111", "positions_angstrom": [[8.595, 2.858, 5.148], [7.49, 2.323, 7.459], [4.572, 2.184, 7.743], [4.236, 6.708, 12.124], [8.938, 7.068, 8.4], [7.246, 3.088, 6.05], [4.482, 1.883, 6.154], [7.182, 4.684, 6.332], [8.002, 2.942, 11.575], [4.732, 0.168, 9.391], [0.291, 10.341, 7.813], [3.583, 8.041, 5.696], [9.866, 8.601, 6.107], [5.073, 6.066, 6.261], [10.054, 2.414, 5.751], [10.075, 4.445, 11.419], [1.855, 5.696, 11.934], [4.829, 1.768, 9.282], [3.828, 2.317, 10.474], [5.875, 2.416, 5.47], [7.478, 7.368, 6.298], [3.532, 6.531, 6.3], [8.811, 2.454, 8.381], [4.433, 8.263, 11.801], [6.568, 6.095, 6.835], [8.794, 3.792, 9.226], [2.254, 10.043, 10.278], [4.256, 2.634, 12.03], [2.935, 6.519, 7.821], [3.43, 5.129, 9.934], [10.207, 0.818, 5.413], [3.209, 9.513, 6.284], [4.115, 4.206, 12.276], [9.965, 8.528, 11.508], [0.81, 8.892, 12.294], [1.444, 0.809, 12.428], [9.029, 1.158, 9.306], [2.65, 5.409, 5.487], [6.499, 6.269, 8.456], [6.309, 2.185, 9.785], [4.184, 0.282, 5.909], [2.167, 3.931, 6.028], [0.943, 5.635, 9.463], [8.343, 9.506, 7.925], [10.048, 2.59, 7.361], [7.684, 6.759, 9.461], [5.72, 2.034, 12.323], [9.527, 10.202, 8.823], [7.82, 5.612, 10.618], [0.786, 3.398, 5.324], [3.41, 5.447, 11.542], [1.999, 9.884, 11.876], [9.918, 9.381, 10.136], [4.19, 8.321, 10.188], [0.521, 5.682, 11.032], [2.064, 4.099, 7.662], [3.549, 9.578, 9.401], [3.365, 9.281, 12.508], [1.741, 9.798, 5.689], [8.627, 4.199, 10.768], [8.673, 8.107, 7.131], [3.147, 9.31, 7.886], [10.089, 6.974, 11.19], [5.889, 8.757, 12.289], [7.252, 9.127, 11.514], [3.262, 2.797, 5.623], [2.335, 5.307, 8.733], [7.291, 8.159, 10.198], [7.307, 0.232, 11.267], [6.907, 1.797, 11.251], [5.63, 10.369, 21.921], [0.245, 10.005, 6.223], [4.374, 3.278, 25.526], [8.397, 3.376, 21.771], [2.555, 4.597, 20.349], [1.933, 3.278, 25.587], [9.269, 1.599, 21.503], [3.082, 5.027, 25.161], [9.582, 8.527, 23.572], [10.045, 10.027, 18.281], [0.494, 6.776, 24.062], [9.623, 10.282, 25.523], [8.204, 10.257, 21.871], [2.976, 7.007, 21.264], [10.588, 1.097, 19.839], [10.811, 10.256, 21.965], [6.963, 10.47, 18.138], [9.622, 3.282, 25.525], [7.181, 3.279, 25.58], [3.081, 1.527, 25.16], [6.862, 1.53, 23.762], [8.143, 6.985, 21.058], [8.328, 5.029, 25.154], [1.151, 3.118, 19.985], [1.933, 10.276, 25.585], [0.496, 3.279, 24.056], [9.585, 1.535, 23.569], [1.741, 10.339, 20.422], [4.305, 1.456, 21.426], [3.117, 10.229, 21.862], [5.44, 6.726, 21.912], [7.806, 1.53, 20.035], [3.081, 8.526, 25.162], [4.511, 1.321, 16.909], [2.653, 0.664, 16.679], [5.744, 6.78, 24.052], [6.858, 5.03, 23.763], [8.329, 8.528, 25.154], [1.932, 0.907, 14.877], [6.711, 6.816, 19.48], [4.334, 1.53, 23.575], [8.737, 9.397, 19.674], [7.182, 6.78, 25.578], [4.375, 10.282, 25.532], [9.54, 8.59, 21.432], [4.333, 8.533, 23.576], [4.37, 8.54, 21.447], [8.331, 1.53, 25.152], [1.61, 1.528, 23.771], [0.497, 10.277, 24.056], [10.636, 6.829, 21.895], [1.327, 6.52, 20.064], [4.978, 3.32, 21.844], [5.744, 3.279, 24.054], [8.608, 8.798, 12.348], [1.116, 3.009, 13.668], [0.504, 2.847, 21.82], [1.608, 5.03, 23.775], [1.935, 6.777, 25.593], [4.377, 6.78, 25.529], [6.064, 8.577, 20.229], [7.182, 10.28, 25.58], [7.875, 7.537, 18.08], [0.633, 8.627, 20.027], [9.579, 5.035, 23.57], [4.331, 5.033, 23.572], [9.623, 6.778, 25.534], [8.078, 4.962, 19.426], [1.61, 8.523, 23.774], [4.138, 5.177, 21.455], [5.743, 10.28, 24.057], [9.075, 5.168, 21.417], [6.415, 5.147, 17.597], [6.86, 8.53, 23.764], [10.38, 2.524, 17.202], [5.311, 3.203, 18.826], [8.972, 5.941, 16.635], [9.269, 7.152, 17.571], [3.547, 8.205, 17.971], [9.72, 3.486, 16.24], [5.071, 4.603, 18.241], [2.306, 6.911, 18.344], [7.358, 2.748, 17.251], [3.412, 1.92, 13.218], [6.022, 1.534, 17.975], [10.642, 4.872, 20.288], [1.887, 1.784, 13.58], [7.022, 10.353, 20.3], [10.174, 6.646, 18.663], [3.879, 4.784, 17.423], [2.683, 1.746, 20.248], [5.135, 5.428, 19.641], [5.194, 7.524, 18.079], [3.336, 9.315, 16.465], [9.856, 8.447, 16.971], [1.55, 10.278, 18.165], [9.895, 3.207, 18.557], [8.299, 4.335, 17.652], [3.452, 9.165, 19.628], [9.801, 1.098, 17.059], [5.318, 0.896, 19.738], [1.406, 2.427, 17.375]]}, "run_times": ["melt and quench of 2 cells with the learned potential PET-MAD, 64 runs (172 atoms): 2,159 to 6,848 s each on 4 vCPUs (AMD EPYC, Intel Xeon).", "r²SCAN relaxation, 127 runs (172 atoms): 137 to 785 s each on 16 vCPUs (AMD EPYC, Intel Xeon).", "HSE06 single point, 4 runs (172 atoms): 536 to 922 s each on 16 vCPUs (AMD EPYC, Intel Xeon)."]}